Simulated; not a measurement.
{"formula": "NiPt3Sn", "space_group": "Pnma", "property": "relaxed structure and formation energy", "method": {"name": "r²SCAN", "program": "our DFT code", "known_error": "On magnetic metals in our tests, it missed measured formation enthalpies by 0.08 eV per atom and volumes by 2% on average. Its competing phases and elements may have used any of our builds. Put on one zero, their energies agreed within 0.13 meV per atom in nine of ten, but about one magnetic run in fifty ended in another state."}, "notes": ["A learned potential took the relaxation's first steps, and DFT finished it. No distortion of lower symmetry was looked for, except any that an order of spins or orbitals brings, so the crystal may be unstable against one.", "The values with spin–orbit coupling rest on a further run, with no atom moved and the spins started along c. All the others leave it out. In our tests on six compounds, our DFT code and VASP differed by 0.01 eV per atom on average in the coupling's effect on the formation energy.", "The hull is built from a list of measured and predicted phases of these elements, in the same method. Most of those were relaxed by a learned potential and then loosely by DFT, which in a few left the potential's cell as it was.", "In our tests the cohesive energies of 22 transition metals missed by 0.4 eV per atom on average, and a compound carries its elements' errors in proportion.", "The states at the Fermi level are averaged over about 0.1 eV.", "A label such as Pt1 counts that element's sites, in the structure's order.", "The formation energy is relative to ferromagnetic fcc Ni, fcc Pt and grey Sn.", "Our list of phases has no other structure of this formula, so none was compared.", "r²SCAN puts grey tin, the reference for Sn, about 0.1 eV per atom too far below white tin, the metal (against the real difference in Mehl et al., arXiv:2010.07168). So a metal's formation energy can be about 0.1 eV too high for each Sn atom, as our fit to measured intermetallics also finds, with a wide scatter. That changes its energy above the hull only where elemental Sn is a competing phase.", "r²SCAN can give a metal moments that are too large, or that the real one lacks, and can choose the wrong order."], "caution": "Some of these results are doubtful; see the notes after them.", "structure": {"cell": {"a": 5.59, "b": 3.972, "c": 13.859}, "sites": [["Ni", "4c", 0.1227, 0.25, 0.0482], ["Pt", "4c", 0.093, 0.25, 0.8608], ["Pt", "4c", 0.1527, 0.25, 0.4575], ["Pt", "4c", 0.168, 0.25, 0.2411], ["Sn", "4c", 0.0868, 0.25, 0.6483]], "relaxed_in": "r²SCAN", "before_relaxation": {"source": "a calculated one from the Alexandria database", "space_group": "Pnma", "cell": {"a": 5.624, "b": 4.013, "c": 13.9}, "sites": [["Ni", "4c", 0.1252, 0.25, 0.0474], ["Pt", "4c", 0.094, 0.25, 0.8593], ["Pt", "4c", 0.1512, 0.25, 0.4548], ["Pt", "4c", 0.1646, 0.25, 0.2445], ["Sn", "4c", 0.0971, 0.25, 0.6469]]}}, "values": {"formation_energy_eV_per_atom": -0.29, "energy_above_hull_meV_per_atom": 41, "cohesive_energy_eV_per_atom": 5.28, "band_gap_eV": 0.0, "states_at_fermi_level_per_eV_per_atom": 0.6, "unenhanced_sommerfeld_coefficient_mJ_per_K2_per_mol_of_atoms": 1.41, "density_g_per_cm3": 16.46, "volume_Å3_per_atom": 15.39, "magnetic_order": "ferromagnetic", "kind_of_order_is_decided_in_this_method": false, "net_moment_μB_per_formula_unit": 1.23, "formation_energy_with_spin_orbit_eV_per_atom": -0.258, "band_gap_with_spin_orbit_eV": 0.0, "states_at_fermi_level_with_spin_orbit_per_eV_per_atom": 0.63, "dimensions_of_bonding": 3, "is_polar": false, "nearest_neighbours_Å": {"Ni–Pt": 2.6, "Pt–Sn": 2.67}, "neighbours": {"Ni": "8 Pt at 2.60 to 2.96 Å, 2 Ni at 2.76 Å and 2 Sn at 2.92 Å [cuboctahedron]", "Pt1": "3 Ni (1 at 2.60 and 2 at 2.64 Å), 3 Sn (1 at 2.76, 1 at 2.83 and 1 at 2.95 Å) and 6 Pt (2 at 2.79, 2 at 2.84 and 2 at 2.91 Å) [cuboctahedron]", "Pt2": "4 Ni (1 at 2.63, 2 at 2.67 and 1 at 2.96 Å), 3 Sn (1 at 2.67 and 2 at 2.81 Å) and 5 Pt (2 at 2.79, 2 at 2.87 and 1 at 3.00 Å) [cuboctahedron]", "Pt3": "1 Ni at 2.68 Å, 4 Sn (2 at 2.73 and 2 at 2.89 Å) and 7 Pt at 2.81 to 3.00 Å [cuboctahedron]", "Sn": "10 Pt at 2.67 to 2.95 Å and 2 Ni at 2.92 Å [cuboctahedron]"}, "shortest_distances_of_other_pairs_Å": {"Sn–Sn": 3.97}, "lowest_mixture_of_other_formulas": [{"formula": "NiPt", "space_group": "P4/mmm", "share_of_atoms": 0.4, "formation_energy_eV_per_atom": -0.132, "structure_is_from": "the Materials Project"}, {"formula": "Pt3Sn", "space_group": "Pm-3m", "share_of_atoms": 0.4, "formation_energy_eV_per_atom": -0.393, "structure_is_from": "the Materials Project"}, {"formula": "PtSn", "space_group": "P6_3/mmc", "share_of_atoms": 0.2, "formation_energy_eV_per_atom": -0.607, "structure_is_from": "the Materials Project"}], "energy_above_that_mixture_meV_per_atom": 41}, "notes_on_the_results": {"notes": ["The relaxed crystal is itself among the listed phases, one from Alexandria.", "The magnetic order is undecided, since the lowest states are too close to rank with confidence.", "A non-collinear magnetic order, of which none was calculated, is likely to be lower."]}, "run_times": {"relaxation_and_ground_state": ["The learned potential PET-OMat, first guess at the structure, which DFT may not use (20 atoms): 9 s on 4 vCPUs (Intel Xeon).", "Our DFT code, r²SCAN single point, 2 runs (20 atoms): 36 s (100 k-points, light settings) and 72 s (32 k-points, spin-polarised) on 4 vCPUs (Intel Xeon).", "Our DFT code, r²SCAN single point, 16 runs (spin-polarised): from 16 s (20 atoms, 112 k-points, light settings) to 2.3 min (40 atoms, 160 k-points) on 16 vCPUs, summing to 14 min.", "Our DFT code, r²SCAN relaxation, 2 runs (spin-polarised): 59 s (20 atoms, 120 k-points, 6 steps) and 2.4 min (40 atoms, 160 k-points, 4 steps) on 16 vCPUs (Intel Xeon).", "Our DFT code, r²SCAN single point with band energies (20 atoms, 320 k-points, bands at 138 k-points, spin-polarised): 1.7 min on 16 vCPUs (Intel Xeon).", "Our DFT code, r²SCAN single point with density of states (20 atoms, 72 k-points, 576-point k-mesh for the density of states, spin-polarised): 56 s on 16 vCPUs (Intel Xeon).", "Our DFT code, r²SCAN+SOC single point with density of states (20 atoms, 72 k-points, 576-point k-mesh for the density of states): 3.7 min on 16 vCPUs (Intel Xeon).", "Together these used 6.5 vCPU-hours."]}}